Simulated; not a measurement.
{"formula": "CaSnV2O8", "space_group": "C2/m", "property": "band gap under pressure", "method": {"name": "r²SCAN, from cells of slightly less and more volume with the shape and atoms relaxed, at 0 K", "program": "dft", "known_error": "In our tests of r²SCAN on nine mostly stiff crystals without moments, the gap's dE/d ln V was on average 1.0 eV from the measured one and its dE/dP 7 meV per GPa, though a soft crystal's error per GPa can be many times that."}, "notes": ["The slopes leave out spin–orbit coupling, which can change them.", "The remaining notes are on the crystal's structure and ground state.", "In our tests on thirteen oxides of pentavalent V, the gap in r²SCAN was from 13% narrower than the measured one to 30% wider, and more often wider."], "caution": "Some of these results are doubtful; see the notes after them.", "values": {"gap_slope_with_pressure_meV_per_GPa": 22.7, "gap_slope_with_log_volume_eV": -1.34, "least_direct_gap_slope_with_log_volume_eV": -0.05, "hydrostatic_bulk_modulus_GPa": 58.9}, "structure": {"cell": {"a": 8.543, "b": 5.712, "c": 6.95, "beta": 90}, "sites": [["Ca", "2a", 0, 0, 0], ["Sn", "2c", 0, 0, 0.5], ["V", "4i", 0.3629, 0, 0.7299], ["O", "4i", 0.2358, 0, 0.5437], ["O", "4i", 0.2708, 0, 0.936], ["O", "8j", 0.0236, 0.2418, 0.2816]], "relaxed_in": "r²SCAN", "starting_structure": "a calculated one from the Open Quantum Materials Database"}, "ground_state": {"method": "r²SCAN", "program": "dft", "energy_above_hull_meV_per_atom": 2, "band_gap_eV": 3.48, "band_gap_with_spin_orbit_eV": 3.48, "magnetic_order": "none"}, "notes_on_the_results": {"notes": ["With 2% less and more volume (steps of 0.02 in ln V), and the shape and atoms relaxed, the pressure changes by +1.19 and −1.16 GPa, which is a bulk modulus of 58.9 GPa. Each 1% of volume changes a by 0.61%, b by 0.05% and c by 0.33%, and the angles too.", "The r²SCAN gap changes by +26 meV when squeezed and by −28 meV when stretched, so dE/d ln V is −1.34 eV and dE/dP is 22.7 meV per GPa.", "The least direct gap changes by 0 meV when squeezed and by −2 meV when stretched, so its dE/d ln V is −0.05 eV and its dE/dP is 0.8 meV per GPa. The two sides differ, so that slope is rough.", "A slope of under 1 eV in the volume is within the method's error, so even its sign is unsure."]}, "run_times": {"this_property": ["r²SCAN relaxation in a fixed cell, 9 runs (12 atoms, 240 k-points): from 10 s (2 steps) to 24 s (7 steps) on 16 vCPUs, summing to 2.7 min.", "r²SCAN single point with band energies, 3 runs (12 atoms): from 15 s (60 k-points, bands at 44 k-points) to 16 s (48 k-points, bands at 53 k-points) on 4 vCPUs (AMD EPYC), summing to 46 s.", "Together these used 47 vCPU-minutes."]}}